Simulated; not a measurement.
{"formula": "Eu5Ta4O15", "space_group": "P-3m1", "property": "Mössbauer parameters", "of": {"nucleus": "151Eu"}, "method": {"name": "r²SCAN", "program": "dft", "known_error": "In our tests its isomer shifts missed 26 measured ones by 1.3 mm/s on average, of a range of 14."}, "notes": ["The parameters are for atoms at rest. Velocities are for the γ ray of 21.54 keV. The coupling is eQVzz, for the ground level's tabulated quadrupole moment Q of +903 mb (Stone, IAEA, INDC(NDS)-0833, 2021). A site's number counts its element's sites in the structure's order.", "The isomer shift is against EuF₃, from the density at the nucleus by a straight line that is fitted to the measured shifts of 26 sites. It spreads the shifts of Eu(II) about half as widely again as they are measured. For Eu(III) it has held only in oxides and a fluoride. Beside Cl and Br, r²SCAN left that ion partly divalent, and its shift 4 mm/s too low. We haven't compared this nucleus's calculated couplings with measured ones.", "Spin–orbit coupling is left out, which can move the gradients at and beside Eu and Ta. In our tests it moved some heavy elements' by next to nothing, and Bi's in Bi₂Se₃ by over half.", "The gradients are those of the magnetic state, whose order, uneven filling of the orbitals or slight distortion can give a site a gradient or an asymmetry that the structure's symmetry forbids.", "In a metal, Eu that is really trivalent or of intermediate valence can come out too nearly divalent, with a shift that is several mm/s too low.", "The line was fitted to shifts from −13.6 to +0.8 mm/s, so one outside that range may be further off.", "The remaining notes are on the crystal's structure and ground state.", "A real form can lie above another if it is made at high pressure or temperature. DFT can also misrank two forms, as r²SCAN puts rutile above anatase, and hcp Co above bcc.", "r²SCAN can make the volume of a compound of divalent Eu 5% too small.", "r²SCAN can choose the wrong magnetic order in a metal."], "caution": "The crystal's structure or ground state is in some doubt; see the notes after the results.", "structure": {"cell": {"a": 5.638, "c": 11.475}, "sites": [["Eu", "1a", 0, 0, 0], ["Eu", "2d", "1/3", "2/3", 0.2255], ["Eu", "2d", "1/3", "2/3", 0.5587], ["Ta", "2c", 0, 0, 0.3174], ["Ta", "2d", "1/3", "2/3", 0.896], ["O", "3e", 0.5, 0, 0], ["O", "6i", 0.164, 0.836, 0.8055], ["O", "6i", 0.1701, 0.8299, 0.3928]], "relaxed_in": "r²SCAN", "starting_structure": "a calculated one from the Materials Project"}, "values": {"sites": {"Eu1": {"isomer_shift_mm_per_s": -13.7, "quadrupole_coupling_mm_per_s": -7.73, "Vzz_1e21_V_per_m2": -6.15, "asymmetry": 0, "Vzz_axis": "along c"}, "Eu2": {"isomer_shift_mm_per_s": -12.7, "quadrupole_coupling_mm_per_s": -8.61, "Vzz_1e21_V_per_m2": -6.85, "asymmetry": 0, "Vzz_axis": "along c"}, "Eu3": {"isomer_shift_mm_per_s": -13.0, "quadrupole_coupling_mm_per_s": -3.67, "Vzz_1e21_V_per_m2": -2.92, "asymmetry": 0, "Vzz_axis": "along c"}}, "mean_isomer_shift_mm_per_s": -13.1}, "ground_state": {"method": "r²SCAN", "program": "dft", "energy_above_hull_meV_per_atom": 25, "magnetic_order": "ferrimagnetic", "kind_of_order_is_decided_in_this_method": false}, "notes_on_the_results": {"notes": ["No hyperfine field is given, since in our tests at Eu and Gd its contact part was 3 to 8 times the whole measured field.", "The remaining notes are on the crystal's structure and ground state.", "The crystal lies 25 meV per atom above another structure of this formula, one built by analogy with a form of Sr₅Ta₄O₁₅, in space group P-3c1.", "The magnetic order is undecided, since the lowest states are too close to rank with confidence.", "r²SCAN puts europium's filled 4f states too high, which often closes a gap, and then makes its magnetic order unreliable. In that functional the crystal's electrons nearly fill whole bands, so the real one may well be a semiconductor.", "Spin–orbit coupling takes the ground state's density of states at the Fermi level from 0.23 to 0.00 per eV per atom."]}, "run_times": {"this_property": ["r²SCAN single point with electric field gradients, 2 runs (24 atoms, spin-polarised): 61 s (375 k-points) and 98 s (726 k-points) on 16 vCPUs (AMD EPYC)."]}}